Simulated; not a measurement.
{"formula": "ZrPO4", "space_group": "Cm", "property": "electric field gradients and quadrupole couplings", "method": {"name": "r²SCAN", "program": "dft", "known_error": "In our tests on 74 crystals, 83 quadrupole couplings of various elements lay typically 10% from the measured ones, and within 25% four times in five, though small ones can be far off."}, "notes": ["The gradients are for atoms at rest. Vzz is the tensor's principal value of largest size. A coupling is the size of eQVzz/h, for the isotope's tabulated quadrupole moment Q (Stone, IAEA, INDC(NDS)-0833, 2021). A site's number counts its element's sites in the structure's order.", "The remaining notes are on the crystal's structure and ground state.", "The gap in r²SCAN is typically 20 to 30% too narrow, by our tests."], "caution": "Some of these results are doubtful; see the notes after them.", "structure": {"cell": {"a": 8.565, "b": 6.599, "c": 6.185, "beta": 109.15}, "sites": [["Zr", "2a", 0, 0, 0], ["Zr", "2a", 0.4733, 0, 0.2311], ["P", "2a", 0.5508, 0, 0.7903], ["P", "2a", 0.9175, 0, 0.429], ["O", "2a", 0.0234, 0, 0.6782], ["O", "2a", 0.239, 0, 0.1656], ["O", "2a", 0.7348, 0, 0.3938], ["O", "2a", 0.7423, 0, 0.8785], ["O", "4b", -0.0001, 0.3249, 0.943], ["O", "4b", 0.4681, 0.3206, 0.3028]], "relaxed_in": "r²SCAN", "starting_structure": "a calculated one from the Alexandria database"}, "values": {"sites": {"Zr1": {"Vzz_1e21_V_per_m2": -11.6, "asymmetry": 0.01, "isotope": "91Zr", "quadrupole_coupling_size_MHz": 49.4, "highest_NQR_line_MHz": 14.8}, "Zr2": {"Vzz_1e21_V_per_m2": -16.7, "asymmetry": 0.94, "isotope": "91Zr", "quadrupole_coupling_size_MHz": 71.0, "highest_NQR_line_MHz": 19.0}, "P1": {"Vzz_1e21_V_per_m2": -13.5, "asymmetry": 0.36}, "P2": {"Vzz_1e21_V_per_m2": 2.5, "asymmetry": 0.88}, "O1": {"Vzz_1e21_V_per_m2": 8.85, "asymmetry": 0.05, "Vzz_axis": "towards a neighbouring P", "isotope": "17O", "quadrupole_coupling_size_MHz": 5.48, "highest_NQR_line_MHz": 1.64}, "O2": {"Vzz_1e21_V_per_m2": 1.31, "asymmetry": 0.43, "Vzz_axis": "at 85° to its shortest bond (to Zr)", "isotope": "17O", "quadrupole_coupling_size_MHz": 0.81, "highest_NQR_line_MHz": 0.235}, "O3": {"Vzz_1e21_V_per_m2": 9.29, "asymmetry": 0.16, "Vzz_axis": "towards a neighbouring P", "isotope": "17O", "quadrupole_coupling_size_MHz": 5.75, "highest_NQR_line_MHz": 1.72}, "O4": {"Vzz_1e21_V_per_m2": 8.13, "asymmetry": 0.34, "Vzz_axis": "towards a neighbouring P", "isotope": "17O", "quadrupole_coupling_size_MHz": 5.03, "highest_NQR_line_MHz": 1.48}, "O5": {"Vzz_1e21_V_per_m2": 7.97, "asymmetry": 0.49, "Vzz_axis": "towards a neighbouring P", "isotope": "17O", "quadrupole_coupling_size_MHz": 4.93, "highest_NQR_line_MHz": 1.42}, "O6": {"Vzz_1e21_V_per_m2": 8.8, "asymmetry": 0.65, "Vzz_axis": "towards a neighbouring P", "isotope": "17O", "quadrupole_coupling_size_MHz": 5.45, "highest_NQR_line_MHz": 1.53}}}, "ground_state": {"method": "r²SCAN", "program": "dft", "energy_above_hull_meV_per_atom": 101, "magnetic_order": "none"}, "notes_on_the_results": {"notes": ["By Löwdin's projections, O1's p orbital along the axis of Vzz holds 1.54 electrons, and the two across it 1.77 each on average; O3's p orbital along the axis of Vzz holds 1.56 electrons, and the two across it 1.78 each on average; O6's p orbital along the axis of Vzz holds 1.55 electrons, and the two across it 1.77 each on average. These counts move charge from anions to cations, so they compare only between sites with like neighbours, and to about 0.03 electron. In our tests such counts followed large changes of a gradient, but not always those of about 10%.", "Where the asymmetry is near 1, Vzz's sign and axis say little."]}, "run_times": {"this_property": ["r²SCAN single point with electric field gradients (12 atoms, 245 k-points): 23 s on 4 vCPUs (AMD EPYC).", "r²SCAN single point (12 atoms, 245 k-points): 25 s on 4 vCPUs (AMD EPYC).", "Together these used 3.2 vCPU-minutes."]}}